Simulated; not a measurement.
{"formula": "PtSn", "space_group": "P6_3/mmc", "property": "relaxed structure and ground state", "method": {"name": "AM05", "program": "VASP 6.6.1", "in_general": "The crystal is relaxed with density functional theory in VASP, a plane-wave PAW code, using AM05, a GGA functional, with spin. DFT starts from a learned potential's guess (PET-MAD or PET-OMat) where that lies near the starting structure, and from the starting structure too where the guess goes far. A few collinear magnetic orders are tried wherever a moment survives, and the relaxation keeps the starting symmetry unless such an order lowers it. All this is at 0 K, for perfectly ordered crystals, without zero-point energy, spin–orbit coupling, a Hubbard U or long-range dispersion forces. VASP gives the energies, forces and stresses, and our own optimiser moves the atoms and the cell, with the stress corrected for the finite cutoff."}, "structure": {"cell": {"a": 4.118, "c": 5.429}, "sites": [["Pt", "2a", 0, 0, 0], ["Sn", "2c", "1/3", "2/3", 0.25]], "relaxed_in": "AM05", "starting_structure": "a measured one from the Crystallography Open Database", "before_relaxation": {"space_group": "P6_3/mmc", "cell": {"a": 4.108, "c": 5.45}, "sites": [["Pt", "2a", 0, 0, 0], ["Sn", "2c", "1/3", "2/3", 0.25]]}}, "values": {"volume_Å3_per_atom": 19.94, "density_g_per_cm3": 13.07, "formation_energy_eV_per_atom": -0.585, "band_gap_eV": 0.0, "magnetic_order": "none"}, "measured": ["Measured at an unlisted temperature: a = 4.108 Å and c = 5.450 Å (Durussel et al., Journal of Alloys and Compounds 215, 175, 1994; COD 1539840). The relaxed volume is 0.1% larger."], "notes_on_the_results": {"notes": ["Relaxed PtSn: space group P6_3/mmc, 4 atoms in the primitive cell, 19.94 Å³ per atom, 13.07 g/cm³", "Neighbours: Pt has 2 Pt at 2.71 Å and 6 Sn at 2.74 Å. Sn has 6 Pt at 2.74 Å. The shortest Sn–Sn distance is 3.61 Å.", "Formation energy: −0.585 eV per atom, from fcc Pt (space group Fm-3m) and grey Sn (space group Fd-3m).", "Magnetism: no moments. No lower state came from starting with parallel spins.", "Band gap (AM05): none, so it is a metal. The density of states at the Fermi level, averaged over about 0.1 eV, is 0.36 per eV per atom."]}, "run_times": {"this_calculation": ["VASP, AM05 single point, 3 runs (4 atoms, light settings): from 13 s (100 k-points, spin-polarised) to 29 s (384 k-points, spin-polarised) on 16 vCPUs, summing to 61 s.", "The learned potential PET-OMat, finite-difference Hessian to precondition DFT's relaxation, 2 runs (4 atoms): 9 to 14 s each on 4 vCPUs.", "VASP, AM05 relaxation, 2 runs (4 atoms, 4 steps): 56 s (294 k-points) and 2.4 min (1,690 k-points) on 16 vCPUs (AMD EPYC).", "VASP, AM05 single point with band energies (4 atoms, 700 k-points, bands at 146 k-points): 49 s on 16 vCPUs (AMD EPYC).", "Together these used 84 vCPU-minutes."]}}